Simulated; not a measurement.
{"formula": "La2Au3As3", "space_group": "P6_3/mcm", "property": "orbital make-up of the electronic states", "method": {"name": "r²SCAN+rVV10, with Löwdin's projections of the states", "program": "our DFT code", "known_error": "In our tests on 61 crystals, our DFT code and VASP agreed within 0.05 eV on a centre and 1 point on a share nine times in ten, but another choice of orbitals often changes a share by 10 to 60% of itself, and typically moves a centre by 0.1 eV, or by 0.3 for an early metal's d and 0.7 for a metal's p."}, "notes": ["Our DFT code projects the states on free atoms' orbitals, made orthogonal by Löwdin's method, and our own script averages over energy, so counts and shares are approximate.", "A shell's centre is the mean energy of the middle 80% of its filled states, over all its element's atoms, and its marks are the means around their 10% and 90% points. Its count includes its share of the bonds, so a formally empty shell has one too.", "Energies are from the Fermi level, and states are counted down to −12 eV, or −17 for La 5d, As 4s and As 4p. A shell may have gaps between its marks, so its centre is a mean and needn't be a level. Weight in a distant band can pull a mark far out, and the centre too.", "Densities of states are of both spins, and are converged to about 5%, except beside narrow peaks and in dips. Those at the Fermi level are averaged over about 0.1 eV, so beside a steep edge they take in its tail.", "The rest of the states lies in shells that aren't named, such as most elements' outer s, or in no orbital, as between the atoms. Most metals' empty p shells aren't projected on, so their neighbours' counts and shares take in part of that weight.", "The d shell of La is wide enough to take in part of the neighbours' states, so its weight in the filled states and at the Fermi level can be too high.", "The f shell of La is empty in the free atom, so its count is mixed in from other states, and its weight in the filled states and at the Fermi level depends much on the projection.", "These states are calculated without spin–orbit coupling, which would split Au 5d."], "values": {"filled_shells": {"La 5d": {"electrons_per_atom": 2.0, "centre_eV": -3.55, "lower_mark_eV": null, "upper_mark_eV": -1.2}, "La 4f": {"electrons_per_atom": 0.2, "centre_eV": -2.39, "lower_mark_eV": -5.9, "upper_mark_eV": -0.7}, "Au 5d": {"electrons_per_atom": 9.6, "centre_eV": -5.24, "lower_mark_eV": -6.4, "upper_mark_eV": -3.6}, "As 4s": {"electrons_per_atom": 1.6, "centre_eV": -11.37, "lower_mark_eV": -12.0, "upper_mark_eV": -6.0}, "As 4p": {"electrons_per_atom": 3.9, "centre_eV": -3.21, "lower_mark_eV": -6.5, "upper_mark_eV": -1.2}}, "states_at_the_fermi_level_per_eV_per_atom": 0.053, "mean_states_per_eV_per_atom_in_ranges_from_the_fermi_level": {"−1.5 to 0 eV": 0.37, "−0.3 to 0 eV": 0.036, "0 to 0.3 eV": 0.14, "0 to 1.5 eV": 0.58}, "shares_at_the_fermi_level_percent": {"La 5d": 35, "As 4p": 24, "Au 5d": 12, "La 4f": 11, "As 4s": 4, "the rest": 14}, "states_at_the_fermi_level_per_eV_per_atom_of_its_element": {"La 5d": 0.073, "La 4f": 0.023, "Au 5d": 0.016, "As 4s": 0.006, "As 4p": 0.034}}, "structure": {"cell": {"a": 7.631, "c": 8.087}, "sites": [["La", "4d", "1/3", "2/3", 0], ["Au", "6g", 0.3286, 0, 0.25], ["As", "6g", 0.6669, 0, 0.25]], "relaxed_in": "r²SCAN+rVV10", "starting_structure": "a calculated one from the Alexandria database"}, "ground_state": {"method": "r²SCAN+rVV10", "program": "our DFT code", "energy_above_hull_meV_per_atom": 108, "magnetic_order": "none"}, "notes_on_the_results": {"notes": ["Part of La 5d lies far down, among the s bands, which pull its lower mark down to −9.1 eV, so that isn't given as a value.", "Within 1.5 eV of the Fermi level the density of states, per eV and atom and averaged over about 0.1 eV, is highest (1.67) at the upper end of that range. Within 1.5 eV of the Fermi level it is lowest (0.031) at −0.05 eV."]}, "run_times": {"this_property": ["Our DFT code, r²SCAN+rVV10 single point with density of states (16 atoms, 180 k-points, 800-point k-mesh for the density of states): 50 s on 16 vCPUs (Intel Xeon)."]}}